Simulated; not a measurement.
{"formula": "Ba5Bi3", "space_group": "P6_3/mcm", "property": "a calculation that gave no result", "of": {"calculation": "magnetocrystalline anisotropy", "settings": {"functional": "r2SCAN", "self-consistent": false}}, "method": {"name": "magnetocrystalline anisotropy, for the crystal as relaxed in r²SCAN+rVV10", "program": "dft"}, "notes": ["The remaining notes are on the crystal's structure and ground state.", "Without spin–orbit coupling, the gap in r²SCAN+rVV10 of a compound of Pb, Bi or Po can be far wider than the real one, as it is in PbTe and Bi₂Te₃.", "With spin–orbit coupling a gap in r²SCAN+rVV10 is usually too narrow, so it needn't be nearer the real one than the gap without.", "r²SCAN+rVV10 can choose the wrong magnetic order, or give one to a crystal that really has none."], "structure": {"cell": {"a": 10.194, "c": 7.843}, "sites": [["Ba", "4d", "1/3", "2/3", 0], ["Ba", "6g", 0.2544, 0, 0.25], ["Bi", "6g", 0.6092, 0, 0.25]], "relaxed_in": "r²SCAN+rVV10", "starting_structure": "a calculated one from the Materials Project"}, "ground_state": {"method": "r²SCAN+rVV10", "program": "dft", "energy_above_hull_meV_per_atom": 0, "magnetic_order": "ferromagnetic", "kind_of_order_is_decided_in_this_method": false}, "notes_on_the_results": {"notes": ["The anisotropy is not settled, since in r²SCAN the moments shrink to 0.06 μB or less, from 0.06 in the ground state."]}, "run_times": {"this_calculation": ["r²SCAN single point with force-theorem magnetic anisotropy, stopped by an error (16 atoms, 36 k-points, spin-polarised): 59 s on 16 vCPUs (AMD EPYC).", "r²SCAN single point (16 atoms, 36 k-points, spin-polarised): 52 s on 4 vCPUs (AMD EPYC).", "Together these used 19 vCPU-minutes."]}}